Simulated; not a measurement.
{"formula": "AlSn4Se6", "space_group": "P1", "property": "effective masses", "method": {"name": "r²SCAN+rVV10 without spin–orbit coupling or phonons, as the bare bands' conductivity masses, averaged over each edge's carriers at 300 K", "program": "The DFT code and BoltzTraP2 26.3.1", "known_error": "In our tests against HSE06 with spin–orbit coupling, r²SCAN's mean masses were 8% off for the electrons of 12 semiconductors and 13% off for the holes of nine, which were mostly too light."}, "notes": ["A carrier's mass is the harmonic mean over directions.", "The distance to the next band is the least at one k-point, among the states within 0.1 eV of the edge.", "Spin–orbit coupling on its heavy atoms can change the masses markedly.", "Coordinates of k are in the reciprocal axes of the conventional cell."], "caution": "The crystal's structure or ground state is in some doubt; see the notes after the results.", "structure": {"cell": {"a": 7.156, "b": 9.18, "c": 11.856, "alpha": 77.67, "beta": 74.06, "gamma": 64.78}, "sites": [["Al", "1a", 0, 0, 0], ["Al", "1a", 0.4773, 0.5372, 0.5078], ["Sn", "1a", 0.0597, 0.5085, 0.4183], ["Sn", "1a", 0.1219, 0.7243, 0.7527], ["Sn", "1a", 0.4033, 0.393, 0.1041], ["Sn", "1a", 0.5072, 0.0178, 0.5462], ["Sn", "1a", 0.5255, 0.8532, 0.2652], ["Sn", "1a", 0.5485, 0.959, 0.9212], ["Sn", "1a", 0.7775, 0.3629, 0.7977], ["Sn", "1a", 0.8709, 0.1909, 0.3197], ["Se", "1a", 0.072, 0.0602, 0.7924], ["Se", "1a", 0.1975, 0.4617, 0.6228], ["Se", "1a", 0.2826, 0.1917, 0.2792], ["Se", "1a", 0.3154, 0.8266, 0.063], ["Se", "1a", 0.3032, 0.8249, 0.5345], ["Se", "1a", 0.426, 0.2667, 0.8993], ["Se", "1a", 0.5623, 0.5058, 0.3047], ["Se", "1a", 0.7119, 0.8178, 0.7318], ["Se", "1a", 0.796, 0.355, 0.566], ["Se", "1a", 0.8263, 0.8451, 0.3801], ["Se", "1a", 0.8358, 0.8093, 0.0463], ["Se", "1a", 0.8358, 0.2488, 0.0848]], "relaxed_in": "r²SCAN+rVV10", "starting_structure": "a calculated one from the Alexandria database"}, "values": {"electron_mass_mₑ": 0.55, "electron_masses_by_direction_mₑ": {"at 2° from [011]": 0.39, "at 9° from [11−1]": 0.52, "at 16° from the normal to the bc plane": 1.0}, "electron_density_of_states_mass_mₑ": 0.53, "effective_density_of_conduction_states_at_300_K_per_cm3": 9.7e+18, "conduction_bottom_at": "zone-boundary point k = (0, 0.5, 0)", "distance_to_the_next_conduction_band_eV": 0.75, "hole_mass_mₑ": 0.58, "hole_masses_by_direction_mₑ": {"at 8° from the normal to the ac plane": 0.25, "at 12° from a": 1.3, "at 8° from c": 2.3}, "hole_density_of_states_mass_mₑ": 1.3, "effective_density_of_valence_states_at_300_K_per_cm3": 3.7e+19, "valence_top_at": "near k = (−0.1, 0.22, 0.02)", "distance_to_the_next_valence_band_eV": 0.59}, "ground_state": {"method": "r²SCAN+rVV10", "program": "dft", "energy_above_hull_meV_per_atom": 100, "magnetic_order": "none"}, "notes_on_the_results": {"notes": ["The remaining notes are on the crystal's structure and ground state.", "In r²SCAN+rVV10, a gap as narrow as this crystal's is often half the real one, or less."]}, "run_times": {"this_property": ["r²SCAN+rVV10 single point with band energies, 7 runs (22 atoms, 48 k-points): from 30 s (bands at 46 k-points) to 3.7 min (bands at 269 k-points) on 16 vCPUs, summing to 13 min.", "BoltzTraP2, band interpolation and Boltzmann transport (22 atoms, 2 bands, 683 irreducible k-points): 20 s on 4 vCPUs (Intel Xeon).", "Together these used 3.5 vCPU-hours."]}}